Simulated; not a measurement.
{"formula": "MoAl12", "space_group": "Im-3", "property": "electric field gradients and quadrupole couplings", "method": {"name": "r²SCAN", "program": "dft", "known_error": "In our tests on 74 crystals, 83 quadrupole couplings of various elements lay typically 10% from the measured ones, and within 25% four times in five, though small ones can be far off."}, "notes": ["The gradients are for atoms at rest. Vzz is the tensor's principal value of largest size. A coupling is the size of eQVzz/h, for the isotope's tabulated quadrupole moment Q (Stone, IAEA, INDC(NDS)-0833, 2021)."], "structure": {"cell": {"a": 7.536}, "sites": [["Mo", "2a", 0, 0, 0], ["Al", "24g", 0, 0.1867, 0.3073]], "relaxed_in": "r²SCAN", "starting_structure": "a calculated one from the Materials Project"}, "values": {"sites": {"Mo": {"Vzz_1e21_V_per_m2": 0.0}, "Al": {"Vzz_1e21_V_per_m2": -1.99, "asymmetry": 0.49, "Vzz_axis": "along ⟨110⟩", "isotope": "27Al", "quadrupole_coupling_size_MHz": 7.05, "highest_NQR_line_MHz": 2.03}}}, "ground_state": {"method": "r²SCAN", "program": "dft", "energy_above_hull_meV_per_atom": 15, "magnetic_order": "none"}, "notes_on_the_results": {"notes": ["By Löwdin's projections, Al's p orbital along the axis of Vzz holds 0.75 electrons, and the two across it 0.66 each on average. These counts move charge from anions to cations, so they compare only between sites with like neighbours, and to about 0.03 electron. So small an imbalance says little about the gradient."]}, "run_times": {"this_property": ["r²SCAN single point with electric field gradients, 2 runs (13 atoms): 3 s (8×8×8 k-mesh) and 5 s (864 k-points) on 4 vCPUs (AMD EPYC).", "r²SCAN single point (13 atoms, 8×8×8 k-mesh): 4 s on 4 vCPUs (AMD EPYC).", "Together these used 48 vCPU-seconds."]}}